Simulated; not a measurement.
{"formula": "CaWN3", "space_group": "C2/m", "property": "refractive index and optical absorption", "method": {"name": "r²SCAN by independent particles, moved to HSE06's gap, without excitons, local fields, phonons or spin–orbit coupling", "program": "dft", "known_error": "In our tests on 54 crystals with direct gaps over 1.2 eV, it missed the refractive index measured below the gap by 3% on average, while Abbe numbers were about a quarter too high, and absorption near the edge was often only half the measured."}, "notes": ["If p, d or f levels of W form a band edge, spin–orbit coupling mixes them, which can shrink the spread between polarisations.", "The onsets share the error of HSE06's gap. In our tests on 150 semiconductors to which it gave 1 to 4 eV, HSE06 missed the measured gap by 0.3 eV on average, and was up to about 1 eV too narrow in ionic ones.", "Coordinates of k are in the reciprocal axes of the conventional cell.", "The remaining notes are on the crystal's structure and ground state.", "The gap in r²SCAN is typically 20 to 30% too narrow, by our tests."], "values": {"refractive_index_at_long_wavelengths": 2.61, "electronic_permittivity": 6.79, "refractive_index_at_589_nm": 2.89, "refractive_index_at_589_nm_by_polarisation": {"at 30° from c": 2.6, "along b": 2.65, "at 16° from a": 3.37}, "birefringence_at_long_wavelengths": 0.403, "birefringence_at_589_nm": 0.766, "abbe_number": null, "onset_of_direct_absorption_at_1_per_μm_eV": 2.45, "onset_above_band_gap_eV": 0.1, "onset_of_direct_absorption_at_10_per_μm_eV": 2.58, "direct_absorption_at_589_nm_per_μm": 0, "efficiency_of_an_ideal_solar_cell_0.5_μm_thick_by_direct_absorption_percent": 12.8}, "structure": {"cell": {"a": 12.106, "b": 3.712, "c": 6.383, "beta": 103.8}, "sites": [["Ca", "4i", 0.1237, 0, 0.3334], ["W", "4i", 0.3516, 0, 0.1374], ["N", "4i", 0.178, 0, 0.981], ["N", "4i", 0.3449, 0, 0.4119], ["N", "4i", 0.4914, 0, 0.8851]], "relaxed_in": "r²SCAN", "starting_structure": "a calculated one from the Open Quantum Materials Database"}, "ground_state": {"method": "r²SCAN", "program": "dft", "energy_above_hull_meV_per_atom": 72, "magnetic_order": "none"}, "notes_on_the_results": {"notes": ["Every transition is moved up by 0.67 eV, which makes the least direct gap 2.45 eV, as in HSE06. The band gap in HSE06 is 2.36 eV, and without phonons nothing is absorbed between the two.", "The transition across r²SCAN's least direct gap, at the zone-boundary point k = (0.5, 0.5, 0), is allowed: its Kane energy 2|p|²/m is 1.12 eV, as a mean over polarisations.", "Some polarisation reaches 1 per μm at 2.45 eV, and at 3.20 eV all of them do, a spread of 0.74 eV. The first polarisation lies at 8° from a and the last nearly perpendicular to the ab plane, 89° apart.", "Up to 9 eV, the mean ε₂, smoothed by 0.1 eV, has peaks of 4.3 at 2.9 eV, 4.7 at 3.4 eV and 7.4 at 6.9 eV.", "The mean index rises by 0.5127 from 656 to 486 nm, for an Abbe number of 3.7, which doesn't count, since the crystal absorbs at or near those wavelengths.", "Sunlight (AM1.5G) offers 8.1 mA/cm² above the band gap of 2.36 eV, of which a film 500 nm thick on a mirror, with no reflection at its front, absorbs 6.8 by direct transitions. With only the radiative loss of a perfect absorber with that gap, a film's efficiency would be 12.8%."]}, "run_times": {"this_property": ["HSE06 single point with band energies (10 atoms, 72 k-points, bands at 4 k-points): 15 s on 16 vCPUs (AMD EPYC).", "r²SCAN single point with independent-particle optics (10 atoms, 128 k-points, 90 bands, k·p interpolation between the k-points): 55 s on 4 vCPUs (AMD EPYC).", "r²SCAN single point with independent-particle optics (10 atoms, 128 k-points, 1 k-point for the optics, 35 empty bands): 13 s on 4 vCPUs (AMD EPYC).", "Together these used 8.5 vCPU-minutes."]}}